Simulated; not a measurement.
{"formula": "K3LiPu2O9", "space_group": "P-3m1", "property": "orbital make-up of the electronic states", "method": {"name": "r²SCAN+U (U = 1 eV on Pu), with Löwdin's projections of the states", "program": "dft", "known_error": "We haven't tested it with a U on an f shell, and without a U another choice of orbitals often changes a share by 10 to 60% of itself, and typically moves a centre by 0.1 eV, or by 0.3 for an early metal's d and 0.7 for a metal's p."}, "notes": ["The DFT code projects the states on free atoms' orbitals, made orthogonal by Löwdin's method, and our own script averages over energy, so counts and shares are approximate.", "A shell's centre is the mean energy of the middle 80% of its filled states, over all its element's atoms, and its marks are the means around their 10% and 90% points. Its count includes its share of the bonds, so a formally empty shell has one too.", "What a shell has below the lowest energy that is counted, as in the 2s bands of N, O and F, is left out, so its count can be short.", "Energies are from the valence-band top, and states are counted down to −12 eV, or −17 for K 3p. A shell may have gaps between its marks, so its centre is a mean and needn't be a level. Weight in a distant band can pull a mark far out, and the centre too.", "The U lowers the filled states of the shell that it acts on and raises the empty ones, so these figures depend on its size.", "In reality the 5f states of Pu are much changed by spin–orbit coupling and by correlation, which are left out, so their figures are only a rough guide.", "The shares of the highest filled and the lowest empty state are means over any states that are degenerate with them. Those within 0.3 eV can differ, since a flatter band nearby can outweigh that state.", "The rest of the states lies in shells that aren't named, such as most elements' outer s, or in no orbital, as between the atoms. Most metals' empty p shells aren't projected on, so their neighbours' counts and shares take in part of that weight.", "The d shell of Pu is wide enough to take in part of the neighbours' states, so its weight in the filled states can be too high.", "The remaining notes are on the crystal's structure and ground state.", "With spin–orbit coupling a gap in r²SCAN+U is usually too narrow, so it needn't be nearer the real one than the gap without.", "r²SCAN+U can choose the wrong magnetic order, or give one to a crystal that really has none."], "caution": "The crystal's structure or ground state is in some doubt; see the notes after the results.", "values": {"filled_shells": {"K 3p": {"electrons_per_atom": 6.0, "centre_eV": -11.44, "lower_mark_eV": -11.6, "upper_mark_eV": -11.3}, "Pu 6d": {"electrons_per_atom": 1.7, "centre_eV": -3.29, "lower_mark_eV": -5.0, "upper_mark_eV": -2.2}, "Pu 5f": {"electrons_per_atom": 4.7, "centre_eV": -2.04, "lower_mark_eV": -3.1, "upper_mark_eV": -1.0}, "O 2p": {"electrons_per_atom": 4.6, "centre_eV": -2.08, "lower_mark_eV": -3.8, "upper_mark_eV": -0.4}}, "shares_within_0.3_eV_of_the_valence_band_top_percent": {"O 2p": 87, "Pu 5f": 7, "the rest": 6}, "shares_within_0.3_eV_of_the_conduction_band_bottom_percent": {"Pu 5f": 78, "O 2p": 17, "Pu 6d": 2, "the rest": 2}, "shares_of_the_highest_filled_state_percent": {"O 2p": 87, "Pu 5f": 6, "the rest": 6}, "shares_of_the_lowest_empty_state_percent": {"Pu 5f": 84, "O 2p": 10, "Pu 6d": 5, "the rest": 2}}, "structure": {"cell": {"a": 5.881, "c": 7.252}, "sites": [["K", "1a", 0, 0, 0], ["K", "2d", "1/3", "2/3", 0.3483], ["Li", "1b", 0, 0, 0.5], ["Pu", "2d", "1/3", "2/3", 0.8297], ["O", "3e", 0.5, 0, 0], ["O", "6i", 0.1781, 0.8219, 0.6807]], "relaxed_in": "r²SCAN+U (U = 1 eV on Pu)", "starting_structure": "a calculated one from the Alexandria database"}, "ground_state": {"method": "r²SCAN+U", "program": "dft", "energy_above_hull_meV_per_atom": 77, "magnetic_order": "antiferromagnetic"}, "notes_on_the_results": {"notes": ["The highest energy at which K 3p holds most of the states is −11.29 eV, and the next band begins 6.90 eV above that.", "The remaining notes are on the crystal's structure and ground state.", "The ground state's moments on plutonium are the spins alone, without the orbital moments that spin–orbit coupling brings. The real moments on plutonium, and their order, may be quite different, or they may vanish.", "The electrons with a U may settle in several states, and this is the lowest that a search found in this cell."]}, "run_times": {"this_property": ["r²SCAN+U single point with density of states (15 atoms, 100 k-points, 968-point k-mesh for the density of states, spin-polarised): 81 s on 16 vCPUs (Intel Xeon)."]}}